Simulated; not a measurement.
{"formula": "Na2HoWO4(PO4)", "space_group": "Ibca", "property": "phonon spectrum", "method": {"name": "harmonic phonons by finite displacements in r²SCAN", "program": "Our DFT code for the forces and phonopy 4.13 for the interpolation, with our own scripts for the force constants and sums", "known_error": "In our tests of r²SCAN, 11 of 136 crystals with a measured structure had an imaginary mode, and in 7 crystals whose lowest mode was at 20i to 73i cm⁻¹, VASP's lay within 9 cm⁻¹ of it."}, "notes": ["The LO–TO splitting is from Born charges and ε∞ found by perturbation theory in our DFT code with r²SCAN.", "The zone's boundary is listed only where a wave doubles the cell.", "A negative frequency is an imaginary one.", "Wavevectors q are in the reciprocal axes of the conventional cell.", "Our tests of these vibrations against measurement had no crystal with a partly filled 4f shell in the core.", "The values leave out spin–orbit coupling.", "The remaining notes are on the crystal's structure and ground state.", "Ho is calculated as trivalent, with its 4f electrons held in the core, so their moment and levels are left out. Its PAW file is pslibrary's, regenerated with an added f projector that was set by agreement with VASP.", "The gap in r²SCAN is usually too narrow, but the 4f levels that are left out, above all Pr's and Tb's, can really lie inside a wide gap, and make the real one narrower still.", "The ground state's values with spin–orbit coupling are our DFT code's without it, plus the changes that VASP finds in r²SCAN, since our DFT code can't add it with our PAW files that hold 4f electrons in the core."], "caution": "Some of these results are doubtful; see the notes after them.", "values": {"has_imaginary_modes": null, "highest_frequency_cm-1": 1156, "optical_frequencies_at_gamma_cm-1": [28, 35, 38, 41, 44, 51, 51, 60, 61, 62, 65, 69, 72, 72, 78, 82, 83, 93, 93, 96, 96, 97, 98, 100, 102, 103, 108, 108, 112, 120, 120, 129, 132, 134, 136, 141, 143, 144, 151, 155, 160, 163, 166, 166, 168, 168, 172, 174, 174, 182, 185, 186, 189, 198, 198, 202, 205, 211, 213, 213, 214, 220, 228, 228, 234, 236, 236, 236, 237, 238, 242, 243, 255, 263, 272, 272, 274, 305, 306, 307, 310, 311, 322, 323, 324, 326, 329, 330, 330, 332, 336, 345, 345, 350, 356, 364, 367, 369, 379, 380, 382, 383, 392, 407, 417, 472, 480, 495, 518, 524, 534, 544, 547, 561, 568, 590, 601, 612, 627, 629, 646, 802, 803, 834, 836, 838, 838, 850, 866, 869, 877, 887, 915, 959, 961, 963, 963, 972, 976, 977, 979, 981, 992, 1019, 1031, 1055, 1056, 1069, 1084, 1084, 1086, 1088, 1150], "frequencies_at_zone_boundary_cm-1": {"q = (0, 0, 1)": [-7, 5, 21, 35, 38, 44, 45, 49, 54, 55, 56, 59, 70, 70, 78, 80, 81, 82, 88, 88, 89, 90, 95, 97, 101, 104, 106, 108, 108, 109, 116, 116, 118, 120, 121, 125, 126, 128, 134, 139, 140, 145, 146, 150, 156, 157, 160, 162, 163, 164, 169, 178, 178, 191, 193, 195, 200, 200, 205, 210, 212, 212, 215, 224, 225, 229, 230, 230, 239, 239, 241, 242, 243, 249, 250, 252, 259, 272, 276, 291, 305, 306, 311, 313, 318, 322, 323, 323, 323, 327, 328, 332, 338, 340, 345, 345, 345, 362, 365, 367, 370, 373, 374, 379, 388, 395, 407, 417, 471, 481, 496, 518, 524, 536, 544, 544, 561, 574, 590, 600, 612, 627, 632, 646, 801, 803, 834, 835, 849, 852, 852, 866, 877, 879, 908, 920, 960, 962, 962, 962, 972, 976, 977, 979, 981, 992, 1019, 1031, 1055, 1056, 1072, 1079, 1084, 1088, 1109, 1156], "q = (1/2, 1/2, 0)": [12, 12, 32, 32, 52, 52, 55, 55, 60, 60, 68, 68, 73, 73, 78, 78, 78, 78, 84, 84, 93, 93, 100, 100, 102, 102, 105, 105, 118, 118, 123, 123, 129, 129, 137, 137, 140, 140, 141, 141, 148, 148, 154, 154, 157, 157, 165, 165, 171, 171, 176, 176, 185, 185, 193, 193, 199, 199, 207, 207, 210, 210, 216, 216, 223, 223, 230, 230, 234, 234, 239, 239, 247, 247, 250, 250, 268, 268, 271, 271, 311, 311, 313, 313, 316, 316, 317, 317, 332, 332, 334, 334, 335, 335, 337, 337, 363, 363, 370, 370, 374, 374, 376, 376, 393, 393, 393, 393, 491, 491, 491, 491, 542, 542, 543, 543, 578, 578, 579, 579, 630, 630, 630, 630, 817, 817, 832, 832, 846, 846, 856, 856, 885, 885, 886, 886, 961, 961, 962, 962, 973, 973, 973, 973, 1029, 1029, 1030, 1030, 1067, 1067, 1070, 1070, 1102, 1102, 1104, 1104], "q = (0, 1/2, 1/2)": [23, 23, 36, 36, 46, 46, 49, 49, 56, 56, 62, 62, 65, 65, 73, 73, 81, 81, 85, 85, 93, 93, 96, 96, 100, 100, 102, 102, 109, 109, 113, 113, 116, 116, 124, 124, 132, 132, 140, 140, 148, 148, 149, 149, 156, 156, 165, 165, 167, 167, 173, 173, 184, 184, 189, 189, 199, 199, 208, 208, 212, 212, 222, 222, 224, 224, 228, 228, 233, 233, 237, 237, 247, 247, 261, 261, 270, 270, 283, 283, 306, 306, 314, 314, 319, 319, 322, 322, 325, 325, 329, 329, 340, 340, 343, 343, 353, 353, 366, 366, 374, 374, 383, 383, 386, 386, 413, 413, 475, 475, 506, 506, 529, 529, 546, 546, 566, 566, 596, 596, 625, 625, 638, 638, 802, 802, 835, 835, 844, 844, 862, 862, 877, 877, 908, 908, 961, 961, 962, 962, 973, 973, 979, 979, 986, 986, 1026, 1026, 1055, 1055, 1074, 1074, 1090, 1090, 1139, 1139], "q = (1/2, 0, 1/2)": [23, 23, 27, 27, 33, 33, 59, 59, 60, 60, 68, 68, 74, 74, 78, 78, 79, 79, 82, 82, 85, 85, 93, 93, 108, 108, 114, 114, 118, 118, 122, 122, 129, 129, 137, 137, 140, 140, 142, 142, 147, 147, 153, 153, 157, 157, 165, 165, 171, 171, 182, 182, 189, 189, 192, 192, 200, 200, 205, 205, 214, 214, 217, 217, 222, 222, 229, 229, 236, 236, 241, 241, 243, 243, 252, 252, 261, 261, 272, 272, 309, 309, 313, 313, 316, 316, 318, 318, 329, 329, 333, 333, 336, 336, 339, 339, 363, 363, 369, 369, 374, 374, 376, 376, 391, 391, 395, 395, 482, 482, 501, 501, 542, 542, 543, 543, 578, 578, 579, 579, 622, 622, 637, 637, 821, 821, 824, 824, 854, 854, 857, 857, 868, 868, 896, 896, 960, 960, 963, 963, 973, 973, 973, 973, 1017, 1017, 1056, 1056, 1068, 1068, 1071, 1071, 1078, 1078, 1114, 1114]}, "dispersion_cm-1": {"(ζ, 0, 0)": {"ζ = 0": [0, 0, 0, 28, 35, 38, 43, 51, 51, 53, 60, 61, 62, 65, 69, 72, 74, "…", 1083, 1085, 1086, 1088, 1150], "ζ = 1/2*": [13, 25, 26, 27, 35, 43, 52, 54, 63, 65, 68, 69, 73, 73, 74, "…", 1073, 1076, 1079, 1113, 1114], "ζ = 2/3": [-10, 22, 28, 36, 38, 45, 53, 58, 60, 64, 65, 70, 71, 77, 78, "…", 1078, 1082, 1083, 1095, 1134], "ζ = 1": [-7, 5, 21, 35, 39, 43, 45, 49, 54, 55, 56, 59, 70, 71, 78, "…", 1079, 1084, 1088, 1109, 1156]}, "(0, ζ, 0)": {"ζ = 0": [0, 0, 0, 30, 35, 38, 41, 44, 51, 51, 60, 61, 62, 69, 72, 72, 78, "…", 1084, 1086, 1088, 1136, 1150], "ζ = 1/2*": [17, 27, 37, 38, 44, 45, 50, 50, 56, 57, 60, 64, 66, 66, 67, "…", 1079, 1083, 1095, 1131, 1148], "ζ = 1": [-7, 5, 21, 35, 39, 43, 45, 49, 54, 55, 56, 59, 70, 71, 78, "…", 1079, 1084, 1088, 1109, 1156]}, "(0, 0, ζ)": {"ζ = 0": [0, 0, 0, 28, 35, 38, 41, 44, 51, 51, 60, 61, 62, 65, 72, 72, 74, "…", 1083, 1084, 1088, 1109, 1150], "ζ = 1/2*": [12, 13, 19, 21, 39, 42, 45, 47, 52, 53, 56, 57, 65, 71, 74, "…", 1082, 1084, 1088, 1109, 1153], "ζ = 1": [-7, 5, 21, 35, 39, 43, 45, 49, 54, 55, 56, 59, 70, 71, 78, "…", 1079, 1084, 1088, 1109, 1156]}}, "density_of_states": {"bin_width_cm-1": 100, "percent_of_modes": [16, 21, 15, 17, 3, 6, 3, 0, 7, 6, 6, 1], "percent_imaginary": "<0.1"}, "mean_frequency_cm-1": null, "zero_point_energy_meV_per_atom": null, "vibrational_entropy_J_per_K_mol_atoms": null, "isochoric_heat_capacity_J_per_K_mol_atoms": null}, "structure": {"cell": {"a": 6.85, "b": 12.046, "c": 17.971}, "sites": [["Na", "16f", 0.0064, 0.053, 0.1543], ["Ho", "8d", 0.25, 0.3211, 0], ["W", "8e", 0, 0.25, 0.3223], ["P", "8d", 0.25, 0.0682, 0], ["O", "16f", 0.0397, 0.1293, 0.7684], ["O", "16f", 0.0743, 0.1479, 0.0068], ["O", "16f", 0.2114, 0.227, 0.379], ["O", "16f", 0.2399, 0.0079, 0.5684]], "relaxed_in": "r²SCAN", "starting_structure": "a calculated one from the Materials Project"}, "ground_state": {"method": "r²SCAN", "program": "our DFT code", "energy_above_hull_meV_per_atom": 24, "magnetic_order_without_4f_moments": "none"}, "notes_on_the_results": {"notes": ["The force constants are from frozen waves at 5 distinct wavevectors, on a superlattice that is at least 13 Å across. One more wave was calculated, where the interpolation was imaginary.", "It isn't settled whether any mode is imaginary. The lowest calculated mode is 10i cm⁻¹ at q = (1/3, 0, 1). That mode's stiffness is within the calculation's noise of zero. It has 43% of its kinetic energy on W, 31% on Na and 21% on O. Na moves furthest.", "The optical frequencies at Γ are without the shift of the longitudinal modes, which takes none above the highest.", "The sums over the modes don't count as values, since they need every mode to be real, which is in doubt. With every imaginary mode taken as a real one of the same size, the sums over the zone give a mean frequency of 393 cm⁻¹, a zero-point energy of 73.0 meV per atom, and at 298 K an entropy of 23.1 and a heat capacity of 18.3 J/(K·mol of atoms). The lowest gap in the spectrum runs from 417 to 471 cm⁻¹.", "The dispersion's lines are in the reciprocal axes of the conventional cell, and run from Γ up to the wave that doubles the primitive cell. A point with * is interpolated, which is least sure for the lowest branches, and can make a real mode imaginary. At ζ = 0 the longitudinal modes have their shift for that direction. Here the interpolation may well make the lowest modes too soft. Only the lowest and the highest modes are listed, and … stands for the rest."]}, "run_times": {"this_property": ["Our DFT code, r²SCAN single point, 223 runs: from 18 s (52 atoms, 24 k-points) to 4.4 min (156 atoms, 8 k-points) on 16 vCPUs, summing to 5.5 h.", "Our DFT code, r²SCAN DFPT permittivity and Born charges with their ground state (52 atoms, 16 k-points): 11 min on 16 vCPUs (Intel Xeon).", "phonopy, phonon spectrum and thermal properties from given force constants (52 atoms): 19 s on 4 vCPUs (AMD EPYC).", "phonopy, phonon density of states from given force constants (52 atoms): 8 s on 4 vCPUs (AMD EPYC).", "phonopy, phonon dispersion from given force constants (52 atoms): 3 s on 4 vCPUs (AMD EPYC).", "Together these used 90 vCPU-hours."]}}